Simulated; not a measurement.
{"formula": "MgHfNiPt", "space_group": "F-43m", "property": "plasma frequency and Fermi velocity", "method": {"name": "r²SCAN", "program": "The DFT code and BoltzTraP2 26.3.1", "known_error": "In our tests on 28 metals, its plasma frequencies missed the measured ones by 13% in the median and were mostly too high, most of all in the magnets Fe and FeSn, at 1.7 and 2.6 times the measured."}, "notes": ["BoltzTraP2 interpolated the bands from 169 irreducible k-points. The sums over the Fermi surface are at 300 K, without spin–orbit coupling. The plasma frequency is Drude's, unscreened. All electrons are taken to have one mean free path λ, which isn't calculated. Correlations that make electrons heavier are left out.", "These are the figures of the magnetic order that is given, and can change much with that order."], "caution": "The crystal's structure or ground state is in some doubt; see the notes after the results.", "values": {"plasma_frequency_eV": 4.03, "rms_fermi_velocity_1e5_m_per_s": 4.6, "resistivity_times_mean_free_path_1e-16_ohm_m2": 14.6}, "structure": {"cell": {"a": 6.338}, "sites": [["Mg", "4a", 0, 0, 0], ["Hf", "4b", 0.5, 0.5, 0.5], ["Ni", "4c", 0.25, 0.25, 0.25], ["Pt", "4d", 0.75, 0.75, 0.75]], "relaxed_in": "r²SCAN", "starting_structure": "a calculated one from the Alexandria database"}, "ground_state": {"method": "r²SCAN", "program": "dft", "energy_above_hull_meV_per_atom": 64, "magnetic_order": "antiferromagnetic"}, "notes_on_the_results": {"notes": ["On their own k-mesh, these sums have 0.47 states per eV and atom at the Fermi level.", "The remaining notes are on the crystal's structure and ground state.", "Only some starts reach its moments, and DFT often gives such a metal moments that the real one lacks, so this one's may not be real."]}, "run_times": {"this_property": ["r²SCAN single point with band energies, 3 runs (8 atoms, 1,728 k-points, spin-polarised): from 23 s (bands at 88 k-points) to 49 s (bands at 320 k-points) on 16 vCPUs (AMD EPYC), summing to 1.8 min.", "BoltzTraP2, band interpolation and Boltzmann transport, 2 runs (8 atoms, 8 bands): 5 s (88 irreducible k-points) and 6 s (169 irreducible k-points) on 4 vCPUs (Intel Xeon).", "Together these used 29 vCPU-minutes."]}}